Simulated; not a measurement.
{"formula": "YbPtSb", "space_group": "F-43m", "property": "altermagnetism and spin splitting", "method": {"name": "r²SCAN", "program": "dft", "known_error": "Its classing of a given order agreed with a second analysis for all 137 antiferromagnets in our tests, so it is as sure as the calculated order and structure."}, "notes": ["In the calculated order, spins are opposed in half of the Yb–Yb pairs at 4.64 Å and in all at 6.57 Å. The real crystal's pattern can be another.", "The values leave out spin–orbit coupling.", "The remaining notes are on the crystal's structure and ground state.", "r²SCAN binds trivalent Yb too weakly, by about 0.6 eV for each Yb atom beyond its usual error, and divalent YbCl₂ by 0.4, in our tests against measurement. It also puts Yb's filled 4f levels too high, which narrows the gap of a compound of divalent Yb or closes it.", "r²SCAN can give a metal moments that are too large, or that the real one lacks, and can choose the wrong order."], "caution": "The crystal's structure or ground state is in some doubt; see the notes after the results.", "values": {"is_altermagnet": false, "largest_spin_moment_within_a_sphere_μB": 0.51}, "structure": {"cell": {"a": 6.568}, "sites": [["Yb", "4a", 0, 0, 0], ["Pt", "4c", 0.25, 0.25, 0.25], ["Sb", "4b", 0.5, 0.5, 0.5]], "relaxed_in": "r²SCAN", "starting_structure": "a calculated one from the Materials Project"}, "ground_state": {"method": "r²SCAN", "program": "dft", "energy_above_hull_meV_per_atom": 5, "magnetic_order": "antiferromagnetic", "kind_of_order_is_decided_in_this_method": false}, "notes_on_the_results": {"notes": ["It isn't an altermagnet, since a translation takes one spin's atoms to the other's, which makes the two spins' bands the same at every k-point. None of the orders that were searched is one.", "The remaining notes are on the crystal's structure and ground state.", "The crystal lies 5 meV per atom above another structure of this formula, one built by analogy with a form of CaPtSb, in space group Pnma.", "The magnetic order is undecided, since the states that were compared may fill their orbitals differently."]}}